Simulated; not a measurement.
{"formula": "HfTa2Fe9", "space_group": "R-3m", "property": "electric field gradients and quadrupole couplings", "method": {"name": "r²SCAN", "program": "dft", "known_error": "In our tests on 74 crystals, none a known magnet or with a U, 83 quadrupole couplings lay typically 10% from the measured ones, but small ones can be far off, and in four salts with nearly degenerate d orbitals Fe's Mössbauer splittings were mostly 1.6 to 3 times too large."}, "notes": ["The gradients are for atoms at rest. Vzz is the tensor's principal value of largest size. A coupling is the size of eQVzz/h, for the isotope's tabulated quadrupole moment Q (Stone, IAEA, INDC(NDS)-0833, 2021). A site's number counts its element's sites in the structure's order.", "Spin–orbit coupling is left out, which can move the gradients at and beside Hf and Ta. In our tests it moved some heavy elements' by next to nothing, and Bi's in Bi₂Se₃ by over half.", "At Ta, Fe1, Fe2 and Fe3, a coarser mesh of k-points may change the gradient by up to a quarter, or by 0.04 × 10²¹ V/m² where it is small.", "The gradients are those of the magnetic state, whose order, uneven filling of the orbitals or slight distortion can give a site a gradient or an asymmetry that the structure's symmetry forbids. Where it makes a site's atoms differ, the largest is given. An NQR line leaves out the hyperfine field of that order, which would split it.", "The remaining notes are on the crystal's structure and ground state.", "r²SCAN puts the magnetic metals Cr, Fe and Co too low in energy beside many of their compounds, so one that has been made can seem unstable, most of all where that element is among its competing phases.", "r²SCAN can give a metal moments that are too large, or that the real one lacks, and can choose the wrong order."], "structure": {"cell": {"a": 4.864, "c": 23.532}, "sites": [["Hf", "3a", 0, 0, 0], ["Ta", "6c", 0, 0, 0.1431], ["Fe", "3b", 0, 0, 0.5], ["Fe", "6c", 0, 0, 0.3331], ["Fe", "18h", 0.1654, 0.8346, 0.2483]], "relaxed_in": "r²SCAN", "starting_structure": "a calculated one from the Alexandria database"}, "values": {"sites": {"Hf": {"Vzz_1e21_V_per_m2": 17.0, "asymmetry": 0.0, "Vzz_axis": "along c", "isotope": "177Hf", "quadrupole_coupling_size_MHz": 1388, "highest_NQR_line_MHz": 297}, "Ta": {"Vzz_1e21_V_per_m2": 6.05, "asymmetry": 0.0, "isotope": "181Ta", "quadrupole_coupling_size_MHz": 463, "highest_NQR_line_MHz": 99.3}, "Fe1": {"Vzz_1e21_V_per_m2": -5.82, "asymmetry": 0.0}, "Fe2": {"Vzz_1e21_V_per_m2": -5.55, "asymmetry": 0.0}, "Fe3": {"Vzz_1e21_V_per_m2": -5.05, "asymmetry": 0.72}}}, "ground_state": {"method": "r²SCAN", "program": "dft", "energy_above_hull_meV_per_atom": 37, "magnetic_order": "ferrimagnetic"}, "run_times": {"this_property": ["r²SCAN single point with electric field gradients, 2 runs (12 atoms, spin-polarised): 22 s (500 k-points) and 48 s (1,323 k-points) on 16 vCPUs (AMD EPYC)."]}}